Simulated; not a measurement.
{"fragment": "CH3CC", "formula": "C3H3", "covered_by": "CN*, 2 in the cell, or 2.0 a nm²", "face": "Ru(0001)", "about": "Part of a network of reactions for the thermal atomic layer deposition of Ru on itself. The slab was cut from the crystal at rev-vdW-DF2's lattice (a = 2.711, c = 4.276 Å), and is 6.4 Å thick, with its lowest 50% of atoms held. In rev-vdW-DF2's tests of this slab with Cl, CO and an adatom, a finer k-mesh than the energies' moved an energy of adsorption by up to 0.01 eV (0.5%), a wider cell (where the site was the same) by 0.01 eV (0.6%), and more held layers by 0.07 eV (3.3%), where the percentages are of those energies' mean size.", "method": "Plane-wave PAW DFT in our DFT code. rev-vdW-DF2 made the structures and vibrations, from starts that learned potentials proposed, and r²SCAN+rVV10, optB88-vdW and RPBE are single points on those structures. optB88-vdW is close kin to rev-vdW-DF2, so their agreement shows little. RPBE has no dispersion, so it binds large fragments too weakly, to the slab and to each other. A star marks what is adsorbed. Energies are electronic, with no zero-point energy unless they say so. PET-MAD ran with D3 dispersion. The slab is Ru64, with its lowest 32 atoms held, in a cell of 1.02 nm² by 22.5 Å, with a dipole correction. Its k-mesh is 2×2 shifted for structures and 3×3 shifted for energies, which are extrapolated from a Gaussian smearing of 0.2 eV. Each energy had a search for lower electronic states. rev-vdW-DF2's also tested for a magnet, and the other methods have spin only where it found one. In a bond or a structure the slab's atoms are marked (s) and the layer's (l), and z is from the slab's highest atom under the layer alone. Atoms count as bonded within 1.22 times the sum of their covalent radii plus 0.1 Å, and hollows of different stacking aren't told apart. Wavenumbers are with the slab held still, so by the reduced mass the stretch of a bond to one of its atoms is too low, by up to about half where that atom is much the lighter. The layer is held still too, so the stretch of a heavy atom's bond to one of its light atoms can be several times too low. The layer's copies are spectators, and whatever the equation names is added to them. Every structure has that same count, which stay whole on the slab but are arranged anew, and its energy is taken against the layer alone, as its own search arranged it, which needn't be the lowest way. What is added can squeeze the spectators into the rest of a small cell, which can cost more than on a wide face at this coverage. Only a metal atom that is added, bare or in a complex, may bond to spectators, and not if one of its ligands is their like. Any other bond to one counts as another species, and so as another step. Whether such a layer would form, or last at a process's temperature, isn't tested here.", "the_layer_alone_in_rev-vdW-DF2": {"copies_by_their_bonds": {"C to 3 Ru; N to 2 Ru": 2}}, "known_errors": ["Against 9 binding energies of H, O and small molecules on Ru, Rh and Ir, derived from measurements, the mean absolute error was 0.33 eV (29% of the mean size) in rev-vdW-DF2, 0.49 (43%) in r²SCAN+rVV10, 0.33 (29%) in optB88-vdW and 0.29 (25%) in RPBE. In rev-vdW-DF2, all of them were too strong. RPBE's error is mostly that of NH₃ and two alkanes, which it binds too weakly or not at all. In rev-vdW-DF2, 7 differences between them of over 0.2 eV (0.61 on average) were 25% off, and 100% had the right sign. So rev-vdW-DF2 missed our pass mark (0.2 eV and 25%, with differences under 50% off and 85% right in sign). Trends between faces are barely tested. No measured case had a halogen, a precursor or a large ligand, or was on Mo or a compound.", "That check is of clean faces. Among spectators only two values were checked, water's binding among O on Ru and CO's barrier to burning among O on Rh (with 0.44 of a layer, against the measured 0.5), and the mean absolute error was 0.18 eV (20% of the mean size) in rev-vdW-DF2, 0.33 (37%) in r²SCAN+rVV10, 0.18 (21%) in optB88-vdW and 0.27 (30%) in RPBE. These are too few for a pass.", "A lower arrangement may exist. A fragment that is no step's reactant has seldom had such a start.", "Of 161 random states and tops on covered faces, a search twice as long from another seed found one lower by over 0.1 eV for 29 (18%), by 1.12 eV at most, and only a higher one for 25. It found one for 1 of the 2 that had none.", "In 14 random cases with no spin in the narrower cells, VASP's r²SCAN+rVV10 gave the saddles' heights over their two ends within 0.008 eV of this program's on average (1.0% of their mean size), and 0.04 eV at worst."], "search": "The learned potential PET-MAD relaxed 56 starts, and then 32 changes to the lowest. Another learned potential relaxed the lowest again. DFT relaxed 5 of the proposed structures.", "reaction": "3 CH4(g) → CH3CC* + 4.5 H2(g)", "its_energy_eV": {"covered": {"rev-vdW-DF2": 2.27, "r²SCAN+rVV10": 2.52, "optB88-vdW": 2.37, "RPBE": 3.32, "range": "1.05 eV, 40% of their mean size (0.25 eV without RPBE)", "signs": "agree"}, "clean": {"rev-vdW-DF2": 2.23, "r²SCAN+rVV10": 2.45, "optB88-vdW": 2.34, "RPBE": 3.24}}, "rise_from_the_clean_face_eV": {"rev-vdW-DF2": 0.04, "r²SCAN+rVV10": 0.06, "optB88-vdW": 0.03, "RPBE": 0.08, "range": "0.05 eV, of values near zero (0.03 eV without RPBE)", "signs": "too near zero to tell"}, "in_rev-vdW-DF2": {"bonded": "C to 3 Ru (×2)", "bonded_on_the_clean_face": "C to 3 Ru (×2)", "bonds_to_the_slab_Å": {"C1–Ru(s)": [1.97, 2.08, 2.09], "C2–Ru(s)": [2.2, 2.23, 2.38]}, "own_bonds_Å": {"C1–C2": 1.39, "C2–C3": 1.5, "C3–H4": 1.1, "C3–H5": 1.1, "C3–H6": 1.1}, "bader_charge_e": -0.66, "bader_charges_e": {"C1": -0.51, "C2": -0.31, "C3": 0.06, "H4": 0.03, "H5": 0.04, "H6": 0.04}, "work_function_eV": {"the_layer_alone": 5.67, "with_it": 5.25}, "wavenumbers_cm-1": "113 126 136 248 323 332 388 564 900 962 1025 1336 1354 1410 1419 2928 2995 3014", "to_the_nearest_spectators_Å": ["H4–C(l) 3.36", "C1–N(l) 4.39"], "structure_Å": "C1 0.00 0.00 1.21; C2 -0.03 -1.33 1.60; C3 -0.07 -1.96 2.96; H4 -0.12 -3.05 2.92; H5 -0.95 -1.59 3.51; H6 0.84 -1.67 3.52; Ru(s) 1.44 -0.87 -0.01; Ru(s) -0.03 1.56 0.01; Ru(s) -1.44 -0.86 -0.03; Ru(s) 0.02 -3.09 -0.02; C(l) -2.75 -4.51 1.41; N(l) -4.11 1.42 1.84"}, "run_times": ["a search for a fragment's layers with the learned potential PET-MAD (92 atoms): 2,597 s on 16 vCPUs (AMD EPYC).", "anneals by molecular dynamics, and relaxations with a learned potential, and not DFT (68 atoms): 94 s on one shared H100.", "relaxations with a learned potential, and not DFT, 2 runs (68 to 74 atoms): 1 s each on one shared H100.", "rev-vdW-DF2 relaxation of a slab in our DFT code, 9 runs (68 to 74 atoms): 43 to 484 s each on 16 vCPUs (AMD EPYC, Intel Xeon).", "rev-vdW-DF2 single point on a slab in our DFT code, with a search for lower electronic states, 3 runs (68 to 74 atoms): 35 to 382 s each on 16 vCPUs (AMD EPYC, Intel Xeon).", "a search for a fragment's poses with the learned potential PET-MAD (70 atoms): 164 s on 16 vCPUs (AMD EPYC).", "a search for a fragment's poses among spectators with the learned potential PET-MAD (74 atoms): 338 s on 16 vCPUs (Intel Xeon).", "r²SCAN+rVV10 single point on a slab in our DFT code, with a search for lower electronic states, 2 runs (68 to 74 atoms): 127 to 219 s each on 16 vCPUs (AMD EPYC).", "optB88-vdW single point on a slab in our DFT code, with a search for lower electronic states, 2 runs (68 to 74 atoms): 64 to 245 s each on 16 vCPUs (Intel Xeon).", "RPBE single point on a slab in our DFT code, with a search for lower electronic states, 2 runs (68 to 74 atoms): 33 to 53 s each on 16 vCPUs (AMD EPYC, Intel Xeon).", "rev-vdW-DF2 force constants of an adsorbate by finite differences in our DFT code (74 atoms): 1,002 s on 16 vCPUs (Intel Xeon)."]}